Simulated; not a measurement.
{"formula": "Zn6InGa2", "space_group": "P4/mmm", "property": "Bader charges", "method": {"name": "r²SCAN, with Bader's analysis of the density", "program": "our DFT code", "known_error": "In our tests on over 100 crystals, our DFT code's and VASP's mean charges of an element differed by 0.01 e in the median, and by about 0.3 e at most, in perchlorates, where our DFT code's match a calculation with all the electrons."}, "notes": ["Sites are numbered by element in the order of the structure's list, and are given only where an element's atoms differ by 0.05 e or more.", "A Bader charge is not an oxidation state: in a salt it's usually smaller, and in an alloy it also counts how the atoms share the space.", "Our own script averages the atoms' charges, and gives any maximum of the density on a bond between two like atoms of a non-metal or metalloid to those atoms.", "Electrons between the atoms, as in an electride, count as an atom's unless the density has a maximum there."], "structure": {"cell": {"a": 3.959, "c": 9.639}, "sites": [["Zn", "1a", 0, 0, 0], ["Zn", "1c", 0.5, 0.5, 0], ["Zn", "4i", 0, 0.5, 0.1899], ["In", "1b", 0, 0, 0.5], ["Ga", "2h", 0.5, 0.5, 0.3665]], "relaxed_in": "r²SCAN", "starting_structure": "a calculated one from the Alexandria database"}, "values": {"mean_charges_e": {"Zn": 0.01, "In": 0.37, "Ga": -0.21}, "charges_of_unlike_sites_e": {"Zn1": -0.06, "Zn2": 0.01, "Zn3": 0.02}, "mean_basin_volumes_Å3": {"Zn": 15.1, "In": 23.0, "Ga": 18.8}}, "ground_state": {"method": "r²SCAN", "program": "our DFT code", "energy_above_hull_meV_per_atom": 60, "magnetic_order": "none"}, "run_times": {"this_property": ["Our DFT code, r²SCAN single point with Bader charges (9 atoms, 588 k-points): 25 s on 4 vCPUs (AMD EPYC)."]}}